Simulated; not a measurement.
{"material": "amorphous SiO₂/largely crystalline HfO₂ with an oxide layer of 75% Mo and 25% Gd", "family": "dipole layers between amorphous silica and largely crystalline hafnia", "design": {"dopant": "Mo", "codopant": "Gd", "share": 25}, "added_cations_1e14_per_cm2": {"Gd": 1.81, "Mo": 5.44}, "method": "Learned potentials made this structure. NEP89 quenched the two films, and PET-MAD relaxed them, and then, with every mass set to 25 u, melted the middle of the stack at 5000 K, held it at 3200 K for 4.5 ps, cooled it to 1400 K in 9 ps and then to 100 K, and relaxed it. r²SCAN in VASP at 420 eV (PAW, Γ point, dipole correction) then relaxed it for up to 12 steps, towards 0.12 eV/Å. Atoms tagged 0 stayed where the potentials put them, and those tagged 2 moved as one body. A threshold shift is the vacuum step of a blank, which is the same stack with a layer of HfO₂, less this stack's. The learned potential is poor for open 4f shells, so it melted Y in place of Gd, and only the DFT relaxation tells the two apart. There Gd is trivalent, with its 4f electrons held in the core, so their levels are left out of the gap. Our DFT code has no PAW file of Eu, Gd or Yb with 4f in the core, so VASP calculated these cells. The undoped ones are our DFT code's.", "check_against_measurements": "This method missed its check: for six elements, differences between mean shifts were 0.32 V off, where 0.25 was allowed and predicting no change gives 0.44. That supports a large change's direction, and not its size. The other quantities are unchecked. Measured with Gd alone, in other stacks: about −0.35 V from a cap of unknown dose, though +0.11 V without the gate's silicon overlayer (Caraveo-Frescas et al., Applied Physics Letters, 2012). No measured shift was compared for Mo.", "limits": "There is no silicon channel, gate metal or fixed charge, and the layer was put at the interface by hand. The potentials have no explicit long-range electrostatics. PET-MAD's energies favour large dipoles more than r²SCAN's do, so it probably exaggerates differences between layers. The slab's free faces can set its gap. The melt's height is fixed by an assumed volume for each oxide, which the added thickness mostly repeats.", "note": "This is one small glass. Its step scatters from glass to glass by 0.6 to 1.2 V, depending on the layer, so only the mean of many is a prediction. A state's shares are of its weight inside VASP's PAW spheres, and another division would give other shares.", "zero_of_the_shifts": "The blank only adds HfO₂ to HfO₂, which should shift nothing, yet its vacuum step lies 0.26 ± 0.05 V from that of the stack with no layer, for an unknown cause. So the zero of these shifts is unsure by about that much, and those from the blank were mostly more negative than the measured ones.", "threshold_shift_of_all_cells_V": {"mean": -0.372, "standard_error": 0.076, "cells": 127, "mean_from_the_stack_with_no_layer": -0.111}, "r2SCAN": {"vacuum_step_hafnia_less_silica_eV": 0.211, "slab_gap_eV": 2.398, "highest_filled_state_shares": {"O": 0.93, "Si": 0.0, "Hf": 0.07, "Mo": 0.0, "Gd": 0.0}, "lowest_empty_state_shares": {"O": 0.25, "Si": 0.0, "Hf": 0.07, "Mo": 0.69, "Gd": 0.0}, "threshold_shift_V": -1.833, "largest_force_left_eV_per_angstrom": 0.405, "dopants": {"Gd": {"effective_coordination_number": 5.21, "oxygen_bond_angstrom": 2.251, "share_of_its_oxygens_on_Si": 0.18, "share_of_its_oxygens_on_Hf": 0.36}, "Mo": {"effective_coordination_number": 4.08, "oxygen_bond_angstrom": 1.805, "share_of_its_oxygens_on_Si": 0.04, "share_of_its_oxygens_on_Hf": 0.63}}, "Si_O_Si_bridges": 46, "oxygens_on_one_Si": 3, "O_O_bonds": 0}, "structure_from_the_learned_potentials": {"cell_angstrom": [10.5, 10.5, 30.0], "elements": "O Si O Si O O O Si Si Si Si O O O O O O O Si O O O O O O O O Si Si O O O Si Si Si Si O O O O O Si O Si Si O O Si O O O Si Si Si O O Si O O O O O O O O O O Si Si O O Si O O O O Hf O Hf O Hf O O O O O O O Hf O O O O Hf O Hf Hf Hf Hf Hf O O O O O O O O Hf Hf O O O O O O O O Hf Hf O O Hf O Hf O O Hf O Hf O Hf O O Hf O Hf O Hf Hf O Hf O O O O O O O O O Mo O O O O O Mo Mo O O Gd O Mo O O Gd O Mo O Mo O O", "tags": "11100011011101111000110011011101001011001111000111100000000100000100000112211211111112122112122122112222121111211122211212222222211211212212112211111111111111111111111111111", "positions_angstrom": [[8.153, 5.329, 12.085], [3.26, 2.24, 11.873], [6.164, 2.751, 9.162], [8.991, 2.382, 6.155], [5.299, 9.043, 7.054], [9.316, 6.219, 5.069], [4.657, 1.878, 12.44], [8.678, 0.752, 11.376], [4.609, 7.704, 7.637], [2.002, 4.886, 11.192], [6.526, 5.392, 12.293], [1.753, 0.062, 10.148], [9.418, 9.768, 7.416], [10.226, 1.246, 11.567], [7.0, 5.311, 9.358], [5.66, 6.564, 11.429], [4.506, 4.992, 9.48], [3.86, 3.095, 7.942], [1.38, 1.75, 6.514], [6.755, 5.609, 5.062], [2.758, 3.791, 12.081], [4.474, 7.593, 9.267], [10.026, 8.776, 5.068], [5.055, 3.831, 5.803], [6.004, 4.077, 11.458], [8.318, 1.44, 9.943], [8.08, 2.36, 7.509], [4.392, 6.497, 10.45], [9.562, 5.757, 11.386], [9.713, 7.278, 11.855], [10.437, 7.407, 7.267], [7.641, 1.07, 12.494], [5.292, 5.45, 5.735], [2.692, 6.386, 6.086], [2.694, 0.974, 9.224], [8.342, 5.941, 8.695], [3.579, 9.826, 17.285], [9.496, 5.583, 9.757], [0.071, 2.704, 6.427], [8.96, 0.892, 5.45], [1.986, 4.465, 9.594], [1.09, 0.382, 11.609], [0.491, 5.055, 11.742], [10.016, 8.696, 11.204], [9.948, 10.167, 5.918], [8.339, 5.241, 7.254], [8.464, 3.611, 5.236], [7.331, 1.676, 8.741], [8.702, 9.623, 11.176], [0.692, 9.38, 12.089], [7.686, 4.756, 15.689], [4.161, 2.634, 6.42], [5.199, 0.071, 7.569], [8.218, 5.172, 5.635], [0.951, 0.298, 5.916], [2.693, 2.35, 5.748], [10.4, 7.28, 5.636], [2.547, 5.174, 7.179], [3.906, 0.121, 8.547], [10.431, 8.521, 9.63], [8.208, 7.57, 8.536], [5.4, 6.366, 7.102], [3.919, 6.022, 5.052], [6.625, 0.3, 8.277], [1.715, 1.569, 8.077], [3.27, 2.099, 10.229], [4.995, 1.237, 6.443], [9.597, 8.398, 8.266], [3.162, 4.442, 8.507], [3.12, 7.67, 6.98], [1.366, 6.71, 5.234], [6.018, 4.16, 9.86], [3.059, 2.955, 21.029], [1.812, 9.749, 24.944], [1.813, 6.251, 24.948], [10.054, 5.089, 19.092], [1.19, 6.348, 19.607], [1.811, 2.749, 24.944], [6.58, 9.74, 19.5], [0.07, 6.233, 21.322], [1.479, 2.461, 19.77], [8.614, 2.909, 17.683], [0.198, 9.711, 17.511], [2.731, 5.937, 21.008], [0.112, 4.503, 16.395], [4.218, 4.502, 22.935], [7.954, 6.209, 21.18], [9.467, 4.507, 22.933], [2.963, 8.0, 24.52], [7.509, 4.6, 19.324], [2.475, 0.638, 19.957], [9.471, 7.999, 22.935], [5.339, 5.89, 21.296], [2.96, 1.0, 24.517], [6.738, 1.002, 23.131], [8.656, 4.968, 17.502], [0.377, 9.749, 23.415], [5.628, 6.251, 23.419], [4.298, 1.095, 20.802], [9.022, 7.942, 20.931], [9.464, 1.006, 22.932], [1.492, 4.502, 23.13], [9.504, 9.753, 24.883], [9.502, 2.754, 24.884], [5.502, 2.789, 21.08], [9.505, 6.251, 24.89], [1.44, 2.566, 17.694], [10.31, 7.934, 19.38], [1.033, 9.663, 19.422], [9.063, 4.575, 20.848], [6.742, 4.502, 23.129], [6.323, 2.915, 14.452], [8.156, 2.741, 20.88], [4.684, 4.79, 19.236], [4.214, 1.001, 22.934], [7.064, 6.251, 24.947], [4.254, 9.752, 24.892], [2.08, 6.212, 17.601], [6.769, 2.58, 19.201], [8.209, 1.002, 24.516], [8.055, 9.769, 21.064], [4.254, 6.249, 24.888], [8.214, 8.0, 24.519], [1.497, 8.001, 23.128], [2.96, 4.499, 24.518], [7.061, 2.753, 24.946], [6.744, 8.0, 23.13], [5.624, 2.752, 23.418], [7.063, 9.75, 24.945], [9.144, 0.992, 20.823], [4.7, 6.6, 16.217], [5.625, 9.75, 23.419], [6.128, 3.051, 17.348], [7.811, 0.853, 19.222], [0.375, 2.752, 23.415], [2.336, 8.125, 19.223], [8.212, 4.502, 24.518], [1.489, 1.0, 23.128], [6.363, 6.331, 19.552], [0.377, 6.252, 23.419], [0.16, 2.838, 21.223], [3.562, 7.751, 17.572], [4.219, 8.007, 22.937], [4.251, 2.751, 24.887], [6.681, 0.812, 15.888], [7.103, 7.627, 15.236], [1.52, 0.644, 15.542], [6.034, 5.586, 13.795], [7.814, 9.355, 17.52], [4.075, 10.218, 14.44], [2.351, 8.267, 15.659], [1.719, 4.393, 17.106], [2.038, 4.38, 19.195], [10.488, 1.058, 19.263], [5.396, 9.926, 21.181], [5.338, 0.984, 19.114], [6.879, 6.125, 17.516], [2.821, 9.963, 15.635], [7.217, 2.493, 15.906], [8.908, 2.137, 15.299], [7.517, 7.932, 19.553], [5.95, 0.876, 13.705], [9.413, 6.894, 16.886], [3.921, 4.654, 20.819], [5.115, 7.886, 18.799], [9.332, 9.278, 15.213], [10.225, 1.447, 16.845], [2.866, 4.131, 15.915], [6.369, 6.164, 15.626], [2.952, 6.263, 11.152], [9.261, 8.679, 16.799], [0.143, 9.764, 21.23], [2.144, 1.208, 12.484]]}, "structure_after_r2SCAN": {"cell_angstrom": [10.5, 10.5, 30.0], "elements": "O Si O Si O O O Si Si Si Si O O O O O O O Si O O O O O O O O Si Si O O O Si Si Si Si O O O O O Si O Si Si O O Si O O O Si Si Si O O Si O O O O O O O O O O Si Si O O Si O O O O Hf O Hf O Hf O O O O O O O Hf O O O O Hf O Hf Hf Hf Hf Hf O O O O O O O O Hf Hf O O O O O O O O Hf Hf O O Hf O Hf O O Hf O Hf O Hf O O Hf O Hf O Hf Hf O Hf O O O O O O O O O Mo O O O O O Mo Mo O O Gd O Mo O O Gd O Mo O Mo O O", "tags": "11100011011101111000110011011101001011001111000111100000000100000100000112211211111112122112122122112222121111211122211212222222211211212212112211111111111111111111111111111", "positions_angstrom": [[8.212, 5.296, 11.969], [3.303, 2.263, 11.921], [6.223, 2.742, 9.258], [8.991, 2.382, 6.155], [5.299, 9.043, 7.054], [9.316, 6.219, 5.069], [4.677, 2.049, 12.611], [8.75, 0.808, 11.352], [4.609, 7.704, 7.637], [2.024, 4.9, 11.196], [6.623, 5.478, 12.342], [1.767, 0.074, 10.149], [9.418, 9.768, 7.416], [10.294, 1.262, 11.596], [7.012, 5.302, 9.37], [5.679, 6.595, 11.457], [4.524, 4.977, 9.503], [3.86, 3.095, 7.942], [1.38, 1.75, 6.514], [6.755, 5.609, 5.062], [2.747, 3.795, 12.082], [4.484, 7.578, 9.263], [10.026, 8.776, 5.068], [5.055, 3.831, 5.803], [6.016, 4.154, 11.541], [8.448, 1.391, 9.86], [8.08, 2.36, 7.509], [4.419, 6.5, 10.471], [9.606, 5.776, 11.336], [9.699, 7.295, 11.804], [10.437, 7.407, 7.267], [7.688, 1.262, 12.387], [5.292, 5.45, 5.735], [2.692, 6.386, 6.086], [2.71, 0.99, 9.241], [8.342, 5.941, 8.695], [4.29, 9.943, 17.21], [9.551, 5.609, 9.699], [0.071, 2.704, 6.427], [8.96, 0.892, 5.45], [1.999, 4.456, 9.599], [1.142, 0.375, 11.631], [0.52, 5.091, 11.722], [10.026, 8.727, 11.215], [9.948, 10.167, 5.918], [8.339, 5.241, 7.254], [8.464, 3.611, 5.236], [7.358, 1.664, 8.757], [8.731, 9.675, 11.239], [0.731, 9.372, 12.082], [8.475, 4.999, 15.67], [4.161, 2.634, 6.42], [5.199, 0.071, 7.569], [8.218, 5.172, 5.635], [0.951, 0.298, 5.916], [2.693, 2.35, 5.748], [10.4, 7.28, 5.636], [2.547, 5.174, 7.179], [3.906, 0.121, 8.547], [10.417, 8.566, 9.626], [8.208, 7.57, 8.536], [5.4, 6.366, 7.102], [3.919, 6.022, 5.052], [6.625, 0.3, 8.277], [1.715, 1.569, 8.077], [3.344, 2.072, 10.268], [4.995, 1.237, 6.443], [9.597, 8.398, 8.266], [3.162, 4.442, 8.507], [3.12, 7.67, 6.98], [1.366, 6.71, 5.234], [6.044, 4.163, 9.937], [4.053, 3.245, 20.998], [2.826, 10.052, 24.963], [2.827, 6.554, 24.967], [10.94, 5.424, 19.095], [2.116, 6.622, 19.628], [2.824, 3.051, 24.963], [7.612, 10.092, 19.581], [1.043, 6.525, 21.342], [2.462, 2.737, 19.768], [9.453, 3.218, 17.712], [1.239, 9.971, 17.539], [3.678, 6.174, 21.001], [0.922, 4.747, 16.402], [5.231, 4.804, 22.954], [8.937, 6.521, 21.209], [10.481, 4.809, 22.952], [3.977, 8.302, 24.539], [8.442, 4.919, 19.352], [3.478, 0.916, 19.968], [10.484, 8.301, 22.954], [6.341, 6.199, 21.327], [3.974, 1.302, 24.536], [7.752, 1.304, 23.15], [9.525, 5.25, 17.499], [1.391, 10.052, 23.434], [6.642, 6.553, 23.438], [5.279, 1.402, 20.837], [9.99, 8.248, 20.966], [10.478, 1.308, 22.951], [2.506, 4.804, 23.149], [10.517, 10.056, 24.902], [10.515, 3.056, 24.903], [6.495, 3.08, 21.118], [10.519, 6.553, 24.909], [2.322, 2.836, 17.692], [11.245, 8.247, 19.396], [2.029, 9.946, 19.471], [10.024, 4.905, 20.876], [7.756, 4.805, 23.148], [6.942, 3.22, 14.524], [9.16, 3.066, 20.9], [5.633, 5.108, 19.266], [5.227, 1.303, 22.953], [8.078, 6.553, 24.966], [5.268, 10.054, 24.911], [2.936, 6.505, 17.614], [7.744, 2.901, 19.266], [9.223, 1.304, 24.535], [9.082, 10.091, 21.099], [5.268, 6.551, 24.907], [9.227, 8.303, 24.537], [2.511, 8.303, 23.147], [3.974, 4.801, 24.537], [8.075, 3.055, 24.964], [7.758, 8.302, 23.149], [6.638, 3.055, 23.437], [8.077, 10.052, 24.964], [10.16, 1.321, 20.867], [5.541, 6.916, 16.289], [6.639, 10.052, 23.438], [6.982, 3.369, 17.443], [8.812, 1.192, 19.286], [1.388, 3.054, 23.434], [3.273, 8.368, 19.324], [9.225, 4.804, 24.537], [2.502, 1.303, 23.147], [7.313, 6.645, 19.573], [1.39, 6.554, 23.438], [1.172, 3.107, 21.24], [4.466, 7.992, 17.662], [5.233, 8.309, 22.956], [5.265, 3.053, 24.906], [7.23, 1.112, 15.95], [7.941, 7.774, 15.086], [2.231, 0.894, 15.473], [6.457, 5.812, 13.877], [8.871, 9.7, 17.607], [4.642, 10.205, 14.395], [2.796, 8.433, 15.575], [2.547, 4.68, 17.124], [2.893, 4.653, 19.162], [11.472, 1.326, 19.294], [6.416, 10.26, 21.227], [6.332, 1.288, 19.164], [7.777, 6.431, 17.512], [3.381, 10.063, 15.609], [7.907, 2.746, 15.943], [9.56, 2.293, 15.348], [8.446, 8.255, 19.618], [6.191, 1.257, 13.854], [10.31, 7.14, 16.908], [4.931, 4.955, 20.876], [6.015, 8.117, 18.836], [10.282, 9.51, 15.291], [11.039, 1.72, 16.882], [3.71, 4.427, 15.93], [7.164, 6.385, 15.626], [2.968, 6.274, 11.144], [10.277, 8.927, 16.885], [1.157, 10.065, 21.262], [2.216, 1.186, 12.483]]}, "run_times": ["melt and quench of 2 cells with the learned potential PET-MAD, 64 runs (173 atoms): 2,677 to 6,083 s each on 4 vCPUs (AMD EPYC, Intel Xeon).", "r²SCAN relaxation in VASP, 128 runs (173 atoms): 1,698 to 10,120 s each on 16 vCPUs (AMD EPYC, Intel Xeon).", "HSE06 single point in VASP, 4 runs (173 atoms): 1,449 to 2,208 s each on 16 vCPUs (AMD EPYC, Intel Xeon)."]}